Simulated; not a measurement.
{"formula": "InTe", "space_group": "R3m", "property": "effective masses", "method": {"name": "r²SCAN+rVV10 without spin–orbit coupling or phonons, as the bare bands' conductivity masses, averaged over each edge's carriers at 300 K", "program": "The DFT code and BoltzTraP2 26.3.1", "known_error": "In our tests against HSE06 with spin–orbit coupling, r²SCAN's mean masses were 8% off for the electrons of 12 semiconductors and 13% off for the holes of nine, which were mostly too light."}, "notes": ["A carrier's mass is the harmonic mean over directions.", "The distance to the next band is the least at one k-point, among the states within 0.1 eV of the edge.", "Spin–orbit coupling on its heavy atoms can change the masses markedly.", "Coordinates of k are in the reciprocal axes of the conventional cell.", "The remaining notes are on the crystal's structure and ground state.", "Without spin–orbit coupling, a narrow gap in r²SCAN+rVV10 of a compound of Sb, Te, Hg or Tl can be too wide as well as too narrow."], "caution": "Some of these results are doubtful; see the notes after them.", "structure": {"cell": {"a": 4.312, "c": 26.659}, "sites": [["In", "3a", 0, 0, 0], ["In", "3a", 0, 0, 0.1042], ["Te", "3a", 0, 0, 0.2816], ["Te", "3a", 0, 0, 0.4894]], "relaxed_in": "r²SCAN+rVV10", "starting_structure": "a calculated one from the Open Quantum Materials Database"}, "values": {"electron_mass_mₑ": 0.27, "electron_masses_by_direction_mₑ": {"in the ab plane": 0.28, "along c": 0.25}, "electron_density_of_states_mass_mₑ": 0.66, "effective_density_of_conduction_states_at_300_K_per_cm3": 1.3e+19, "conduction_bottom_at": "zone-boundary point k = (0, 0.5, 1)", "distance_to_the_next_conduction_band_eV": 0.8, "hole_mass_mₑ": 0.24, "hole_masses_by_direction_mₑ": {"in the ab plane": 0.99, "along c": 0.097}, "hole_density_of_states_mass_mₑ": 0.44, "effective_density_of_valence_states_at_300_K_per_cm3": 7.4e+18, "valence_top_at": "zone-boundary point k = (0, 0, 1.5)", "distance_to_the_next_valence_band_eV": 0.98}, "measured": ["Measured on InTe (tetragonal, I4/mcm): electron mass 0.09 m_e.", "Measured on InTe (tetragonal, I4/mcm): hole mass 0.26 m_e.", "Measured on InTe (I4/mcm): hole mass 0.2 m_e (in the basal plane, ARPES).", "Measured on InTe (I4/mcm): hole mass 2 m_e (along c, ARPES)."], "ground_state": {"method": "r²SCAN+rVV10", "program": "dft", "energy_above_hull_meV_per_atom": 0, "magnetic_order": "none"}, "notes_on_the_results": {"notes": ["HSE06 puts the conduction bottom at zone-boundary point k = (0, 0, 1.5), so the electrons' masses may differ from these."]}, "run_times": {"this_property": ["r²SCAN+rVV10 single point with band energies, 3 runs (4 atoms, 196 k-points): from 11 s (bands at 49 k-points) to 24 s (bands at 231 k-points) on 4 vCPUs (AMD EPYC), summing to 54 s.", "r²SCAN+rVV10 single point with band energies, 3 runs (4 atoms, 196 k-points): from 10 s (bands at 257 k-points) to 13 s (bands at 320 k-points) on 16 vCPUs (AMD EPYC), summing to 33 s.", "BoltzTraP2, band interpolation and Boltzmann transport (4 atoms, 2 bands, 657 irreducible k-points): 40 s on 4 vCPUs (AMD EPYC).", "Together these used 15 vCPU-minutes."]}}